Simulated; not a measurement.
{"formula": "LaCoGe", "space_group": "P4/nmm", "property": "Raman spectrum", "method": {"name": "harmonic modes at Γ, from force constants by displacements in r²SCAN", "program": "The DFT code, with our own scripts for the modes and their symmetries", "known_error": "In our tests on 8 metals, half of 23 measured Raman lines were met within 2.1%, but three were 13 to 15% off."}, "notes": ["Only a few kinds of bond are examined in naming a mode's motion, so it may also stretch others.", "The lines' areas aren't calculated.", "The magnetic order has less symmetry than the atoms, and the modes are averaged over its domains, so any splitting that it causes is left out.", "Scattering by magnons is left out.", "The k-points can move a metal's low modes far: in our tests a denser mesh raised one by half in one metal, and made a large imaginary one real in another.", "The remaining notes are on the crystal's structure and ground state.", "r²SCAN puts the magnetic metals Cr, Fe and Co too low in energy beside many of their compounds, so one that has been made can seem unstable, most of all where that element is among its competing phases.", "r²SCAN can give a metal moments that are too large, or that the real one lacks, and can choose the wrong order."], "caution": "Some of these results are doubtful; see the notes after them.", "structure": {"origin_choice": 2, "cell": {"a": 4.319, "c": 6.807}, "sites": [["La", "2c", 0.25, 0.25, 0.3036], ["Co", "2a", 0.75, 0.25, 0], ["Ge", "2c", 0.25, 0.25, 0.8192]], "relaxed_in": "r²SCAN", "starting_structure": "a measured one from the Crystallography Open Database"}, "values": {"lines_allowed_by_symmetry": 6, "strongest_line_cm-1": null, "strongest_line_percent_of_area": null, "strongest_line_efficiency_1e-9_per_cm_per_sr": null, "total_efficiency_1e-9_per_cm_per_sr": null, "lines": [{"frequency_cm-1": 97, "symmetry": "Eg", "kinetic_energy_and_motion": "La 85%"}, {"frequency_cm-1": 121, "symmetry": "A1g", "kinetic_energy_and_motion": "La 95%"}, {"frequency_cm-1": 140, "symmetry": "Eg", "kinetic_energy_and_motion": "Co 48%, Ge 40%"}, {"frequency_cm-1": 167, "symmetry": "A1g", "kinetic_energy_and_motion": "Ge 95%"}, {"frequency_cm-1": 173, "symmetry": "B1g", "kinetic_energy_and_motion": "Co 100%"}, {"frequency_cm-1": 218, "symmetry": "Eg", "kinetic_energy_and_motion": "Co 50%, Ge 46%; stretches Co–Ge"}], "optical_modes_by_where_symmetry_allows_them": {"Raman": "2A1g + B1g + 3Eg", "infrared": "2A2u + 2Eu"}}, "ground_state": {"method": "r²SCAN", "program": "dft", "energy_above_hull_meV_per_atom": 37, "magnetic_order": "antiferromagnetic"}, "notes_on_the_results": {"notes": ["In r²SCAN the crystal has no gap, so any laser would be in resonance.", "A separate calculation of its harmonic spectrum, by frozen waves, found no imaginary mode at its own wavevectors.", "The remaining notes are on the crystal's structure and ground state.", "In its magnetic order, a distortion shifts atoms by up to 0.05 Å, which is averaged out in the structure that is given."]}, "run_times": {"this_property": ["r²SCAN finite-difference Γ-point phonons with their ground state (24 atoms, 192 k-points, spin-polarised): 4.9 h on 16 vCPUs (AMD EPYC)."]}}